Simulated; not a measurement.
{"formula": "Y3Al5O12", "space_group": "Ia-3d", "property": "the elastic constants, and the bulk, shear and Young's moduli", "method": {"name": "small strains, starting from the crystal as relaxed in LDA", "program": "our DFT code", "run_in": "LDA", "as_run": ["Our DFT code strained the relaxed crystal, in LDA."], "in_general": "The cell is strained slightly along each independent direction, its atoms are relaxed, and the elastic constants are read from the stresses, in the ground state's own method and magnetic order. The moduli are Hill's means for a dense polycrystal at 0 K. They say how a perfect crystal gives at first, and nothing of when it yields or breaks. Our DFT code, VASP or ABINIT gives the forces and stresses, and our own scripts fit the constants to them. Outside our DFT code they also relax the atoms, and they correct VASP's stress for its cutoff."}, "notes": ["Our DFT code strained the relaxed crystal, in LDA."], "values": {"bulk_modulus_in_GPa": 194, "shear_modulus_in_GPa": 112, "Young's_modulus_in_GPa": 282}, "structure": {"cell": {"a": 11.879}, "sites": [["Y", "24c", 0.125, 0, 0.25], ["Al", "16a", 0, 0, 0], ["Al", "24d", 0.375, 0, 0.25], ["O", "96h", 0.0304, 0.0516, 0.6488]], "relaxed_in": "LDA", "starting_structure": "a measured one from the Crystallography Open Database"}, "notes_on_the_results": {"notes": ["Elastic constants in GPa (atoms relaxed under strains of about 1%): C₁₁ = 344, C₁₂ = 120, C₄₄ = 112.", "A polycrystal, by Hill's mean: bulk modulus 194 GPa, shear modulus 112 GPa, Young's modulus 282 GPa, Poisson's ratio 0.26."]}, "run_times": {"this_calculation": ["Our DFT code, LDA relaxation in a fixed cell for the elastic constants, 2 runs (80 atoms, 3×3×3 k-mesh, 5 steps): 23 to 57 s each on 16 vCPUs (AMD EPYC)."]}}